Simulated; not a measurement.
{"formula": "CdRuF6", "space_group": "R-3", "property": "Bader charges", "method": {"name": "r²SCAN, with Bader's analysis of the density", "program": "our DFT code", "known_error": "In our tests on over 100 crystals, our DFT code's and VASP's mean charges of an element differed by 0.01 e in the median, and by about 0.3 e at most, in perchlorates, where our DFT code's match a calculation with all the electrons."}, "notes": ["A Bader charge is not an oxidation state: in a salt it's usually smaller, and in an alloy it also counts how the atoms share the space.", "Our own script averages the atoms' charges, and gives any maximum of the density on a bond between two like atoms of a non-metal or metalloid to those atoms.", "The remaining notes are on the crystal's structure and ground state.", "r²SCAN can choose the wrong magnetic order, or give one to a crystal that really has none."], "caution": "The crystal's structure or ground state is in some doubt; see the notes after the results.", "values": {"mean_charges_e": {"Cd": 1.57, "Ru": 2.24, "F": -0.64}, "mean_basin_volumes_Å3": {"Cd": 14.3, "Ru": 10.5, "F": 14.5}}, "structure": {"cell": {"a": 5.136, "c": 14.68}, "sites": [["Cd", "3a", 0, 0, 0], ["Ru", "3b", 0, 0, 0.5], ["F", "18f", -0.0024, 0.3009, 0.5776]], "relaxed_in": "r²SCAN", "starting_structure": "a calculated one, made by putting other elements into a structure from the Materials Project or the Crystallography Open Database and relaxing it with the learned potential PET-OMat"}, "ground_state": {"method": "r²SCAN", "program": "our DFT code", "energy_above_hull_meV_per_atom": 0, "magnetic_order": "ferromagnetic", "kind_of_order_is_decided_in_this_method": false}, "notes_on_the_results": {"notes": ["The remaining notes are on the crystal's structure and ground state.", "The magnetic order is undecided, since the lowest states are too close to rank with confidence.", "A distortion to a lower symmetry strains the crystal by up to 1.1% and shifts atoms by up to 0.03 Å, which is averaged out in the structure that is given.", "Without a U, the gap in r²SCAN of a compound with moments on an open d shell can be several times too narrow.", "The ground state leaves out spin–orbit coupling, which is strong on Ru, and can change or remove the moments, and with them the order and any gap."]}, "run_times": {"this_property": ["Our DFT code, r²SCAN single point with Bader charges (8 atoms, 392 k-points, spin-polarised): 18 s on 16 vCPUs (AMD EPYC)."]}}